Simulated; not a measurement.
{"formula": "Ta3MnRu4", "space_group": "Pmmm", "property": "phonon-limited electrical resistivity", "method": {"name": "Harmonic phonons and their coupling to each spin's electrons by linear response in PBEsol, without spin–orbit coupling, and then the Boltzmann equation with the spins held in the ground state's order, whose result our own script scales to the converged plasma energies", "program": "dft", "known_error": "It leaves out magnons and disorder of the spins, and in our tests it gave 0.24 to 0.79 times the measured resistivities of seven magnets that are ordered at 300 K, and Fe's current a polarisation of 21%, against 77% measured in a film (arXiv:2412.20531)."}, "notes": ["Its metals are perfectly ordered here, and a real alloy of them may not be. The resistivity is the ordered model's. Scattering by disorder is left out, and can far outweigh the phonons', so the disordered alloy's may be many times higher.", "The mesh of phonons stands for a supercell 13 Å wide.", "The resistivity that is given without an axis is the inverse of the conductivity's mean over directions, any mean free path is a mean too, and each plasma energy a root mean square.", "Magnons and disorder of the spins are left out. They add to the resistivity and mix the two spins' currents, the more so the nearer the ordering temperature is, which isn't calculated here. Spin–orbit coupling, which mixes the spins, is left out too, and may matter with Ta.", "A magnet's phonons are interpolated plainly, with no correction from the mesh for the Fermi surface, which can put λ a fifth or more off.", "These numbers are for spins that are held in order, which can itself make directions differ. If the real crystal orders only below 300 K, or not at all, then at 300 K its current isn't polarised, and any disordered moments may scatter more than the phonons do.", "It's in PBEsol since we don't run r²SCAN's linear response on magnets.", "The remaining notes are on the crystal's structure and ground state.", "r²SCAN can give a metal moments that are too large, or that the real one lacks, and can choose the wrong order."], "caution": "Some of these results are doubtful; see the notes after them.", "structure": {"cell": {"a": 3.196, "b": 4.386, "c": 8.735}, "sites": [["Ta", "1a", 0, 0, 0], ["Ta", "2r", 0, 0.5, 0.2614], ["Mn", "1c", 0, 0, 0.5], ["Ru", "1f", 0.5, 0.5, 0], ["Ru", "1h", 0.5, 0.5, 0.5], ["Ru", "2s", 0.5, 0, 0.2455]], "relaxed_in": "r²SCAN", "starting_structure": "a calculated one from the Alexandria database"}, "values": {"resistivity_300K_microohm_cm": 54, "resistivity_by_axis_300K_microohm_cm": {"a": 37, "b": 43, "c": 200}, "current_weighted_mean_free_path_300K_nm": 5.0, "size_of_the_currents_spin_polarisation_percent": 0, "carriers_by_spin": {"each": {"plasma_energy_eV": 2.5, "states_at_fermi_level_per_eV_per_atom": 0.28, "electron_phonon_coupling_lambda": 0.65, "transport_electron_phonon_coupling": 0.71}}}, "ground_state": {"method": "r²SCAN", "program": "dft", "energy_above_hull_meV_per_atom": 5, "magnetic_order": "ferrimagnetic", "kind_of_order_is_decided_in_this_method": false}, "notes_on_the_results": {"notes": ["The values aren't for the structure given, but for the one to which it relaxes again in PBEsol, where its volume is 2.2% smaller and its cell's proportions change by 3%. The moments within its atoms' spheres are 19% below the ground state's, and its net moment is 0.00 μB per formula unit, against the ground state's 0.16.", "The two spins conduct alike along every direction, so the current isn't polarised.", "Any mean free path isn't scaled to the converged plasma energies, and its convergence wasn't checked. With an eighth of the points on the mesh for the Fermi surface, the resistivity differs by up to 5%. For any spin that carries much of the current, the full mesh's density of states is within 3% of the converged one. The phonons' own mesh wasn't refined. At q = (0, 0, 0.25), q = (0, 0.5, 0), q = (0, 0.5, 0.25), q = (0.5, 0, 0.25), q = (0.5, 0.5, 0) and q = (0.5, 0.5, 0.25) in the reciprocal axes of the cell that is given, where a distortion would double the magnetic cell, the phonons are merely interpolated, so an instability there could be missed."]}, "run_times": {"this_property": ["PBEsol single point (16 atoms, 40 k-points, spin-polarised): 30 s on 4 vCPUs (Intel Xeon).", "PBEsol single point (16 atoms, 352 k-points, spin-polarised): 30 s on 16 vCPUs (Intel Xeon).", "PBEsol relaxation (16 atoms, 168 k-points, spin-polarised, 7 steps): 54 s on 16 vCPUs (Intel Xeon).", "PBEsol DFPT electron–phonon coupling with its ground state and Boltzmann resistivity (16 atoms, 324 k-points, 12-point q-mesh, 6,144-point fine k- and q-mesh, spin-polarised): 6.0 h on 60 vCPUs (Intel Xeon).", "Together these used 362 vCPU-hours."]}}